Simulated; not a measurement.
{"formula": "YCuTe2", "space_group": "P-42_1m", "property": "band gap", "method": {"name": "HSE06, without phonons or spin–orbit coupling, but for the values that name the coupling", "program": "dft", "known_error": "In our tests on 80 compounds of Cu or Ag, HSE06 missed the measured gap by 0.35 eV on average, and was usually too narrow."}, "notes": ["The change that spin–orbit coupling makes to the gap is from HSE06 made self-consistent with it."], "caution": "The crystal's structure or ground state is in some doubt; see the notes after the results.", "structure": {"cell": {"a": 6.889, "c": 4.729}, "sites": [["Y", "2c", 0, 0.5, 0.2253], ["Cu", "2a", 0, 0, 0], ["Te", "4e", 0.1996, 0.6996, 0.7391]], "relaxed_in": "r²SCAN+rVV10", "starting_structure": "a calculated one from the Alexandria database"}, "values": {"band_gap_eV": 1.41, "gap_type": "direct", "valence_top_at": "Γ", "conduction_bottom_at": "Γ", "least_direct_gap_eV": 1.41, "band_gap_with_spin_orbit_eV": 1.13, "least_direct_gap_with_spin_orbit_eV": 1.13}, "measured": ["Measured on YCuTe2 (low-temperature trigonal, P-3m1): band gap 0.6 eV (ceramic)."], "ground_state": {"method": "r²SCAN+rVV10", "program": "dft", "energy_above_hull_meV_per_atom": 110, "band_gap_eV": 0.98, "band_gap_with_spin_orbit_eV": 0.75, "magnetic_order": "none"}, "notes_on_the_results": {"notes": ["The remaining notes are on the crystal's structure and ground state.", "Another structure of this formula, one from the Materials Project in space group P2/m, lies 88 meV per atom below the crystal."]}, "run_times": {"this_property": ["HSE06 single point with band energies, 2 runs (8 atoms): 16 s (16 k-points, bands at 1 k-point) and 36 s (64 k-points, bands at 2 k-points) on 16 vCPUs (Intel Xeon).", "HSE06 single point (8 atoms, 64 k-points): 11 s on 16 vCPUs (AMD EPYC).", "HSE06+SOC single point with band energies (8 atoms, 16 k-points, bands at 1 k-point): 38 s on 16 vCPUs (AMD EPYC).", "Together these used 27 vCPU-minutes."]}}